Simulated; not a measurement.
{"reaction": "[Fe(C₄H₄O₆)(H₂O)₄]⁺ + e⁻ ⇌ [Fe(C₄H₄O₆)(H₂O)₃] + H₂O", "what": "Reduction of Fe(III) with 1 × L-tartrate, at a net charge of +1, to Fe(II), with no proton", "ligand": {"name": "L-tartrate", "as_a_neutral_molecule": "C₄H₆O₆", "SMILES_without_its_movable_protons,_and_with_its_donors_numbered": "[O-:2]C(=[O:3])[C@H]([O-:1])[C@@H]([O-:6])C([O-:4])=[O:5]"}, "about": "An equilibrium in water at 25 °C and infinite dilution, of the sort that decides what wet etches, cleans and polishes dissolve and keep in solution. A complex here has one central atom, and is given in its lowest form found, with whatever number of bound waters that has. Ions and ligands are crossed to fill series, so many of these species would really precipitate, polymerise or react further, or form too slowly to be seen, and none of that is considered.", "series": ["Reduction of M(III) with 1 × L-tartrate, at a net charge of +1, to M(II), with no proton", "Reduction of Fe(III) with 1 × L, at a net charge of +1, to Fe(II), with no proton", "Reduction of Fe(III) with n × L-tartrate, at a net charge of +3 − 2n, to Fe(II), with no proton", "Reduction of Fe(III) with 1 × L-tartrate, at a net charge of q, to Fe(II), with no proton"], "method": {"solvent": "There are two models of the water, both inside a continuum. The fuller one gives each solute 12 explicit outer waters, beyond any that are bound to its centre. The other has no outer waters. The continuum has no hydrogen bonds, and hydrates small or highly charged ions too weakly, so without outer waters a reaction that neutralises charge is often too favourable by many powers of ten.", "structures": "The learned potential OrbMol-v2, with a cheap continuum and corrections from DFT, searched the number of bound waters, the donors, the protons' places, the shape and the conformation. The lowest forms were then relaxed in B3LYP-D4 by PySCF, in C-PCM water with SMD's radii, with def2-SVP on H to F, def2-TZVP on heavier atoms (less the main groups' f functions), and diffuse functions on N, chalcogens and halogens. They were ranked by their free energy in ωB97M-V, the main method, less 8 kJ/mol for each bound water, which is our estimate of its gain from outer waters. The lowest was given outer waters, as were any close second and any likely form with one or two more bound waters, which may last only among outer ones. The lowest of those was then taken, by that method and the potential's vibrations, or by DFT's own where those were in doubt. It's used in every method. The model with no outer waters uses the form from which that cluster was begun, which needn't be its own lowest. Except under its clusters, a species is described below as it is with no outer waters.", "outer_waters": "The learned potential searched about 250 arrangements of the outer waters on that form, and B3LYP-D4 relaxed the whole of the likeliest cluster in which the solute keeps its protons and ligands. Its vibrations are from one-sided differences of DFT's forces, less the potential's estimate of their anharmonic error. A solute X has the chemical potential of X(H₂O)₁₂, less that of (H₂O)₁₂ at a twelfth of the liquid's concentration. One minimum so stands for the liquid's many arrangements. Bound waters may come off as it relaxes, which leaves more than 12 outer ones, and those further ones are subtracted at water's own chemical potential. The solute's conformation isn't searched again among the waters, so it may keep an inner hydrogen bond that they would really open. A free ligand, or an ion with only water's ligands, usually has the mean of two or three independent searches. Any CCSD(T) value with outer waters is ωB97M-V's, plus what CCSD(T) changes in the reaction without them, in which each proton is for this counted as H₃O⁺ less H₂O. There is none if a species has another form among the waters.", "free_energies": "All methods share the terms for nuclear motion: a rigid rotor with B3LYP-D4's unscaled harmonic vibrations, from differences of its forces, with Grimme's free-rotor entropy for modes under about 100 cm⁻¹. Small imaginary wavenumbers, which waters' nearly free turns often give, count as real. The terms include the spin's multiplicity and the symmetry number, which for a complex and its clusters is that of its donors on the nearest ideal polyhedron, halved if it's chiral and its ligand isn't. A linear complex has the whole molecule's, if that is larger. Other forms, conformers and orbital degeneracy aren't counted. Solutes are at 1 mol/L, and water is the pure liquid.", "stand_ins": "So it searched again, with a closed-shell element standing in for the centre, for the forms of [Fe(C₄H₄O₆)(H₂O)₄]⁺. DFT relaxed both results with the real element, and the second was taken if it was clearly lower or a new form.", "energies": "Final energies are single points by PySCF, in the def2-TZVPD basis with density fitting, in SMD's continuum of water at 25 °C, with SMD18's radii for Br and I and at least 2 Å for each metal. Elements past Kr have def2's scalar-relativistic core potentials, and there is no other relativity, no spin–orbit coupling and no counterpoise correction. The second continuum is C-PCM, with 1.2 times the van der Waals radii (1.32 Å for H, and at least 2.4 Å for metals) and no surface tensions. The values in a vacuum are on the same structures. There most ions with two or more negative charges don't bind their last electrons, which only the basis holds in. Open shells are unrestricted. Several fillings of the centre's open shell were tried where its levels lie close.", "water": "With outer waters, a water molecule's chemical potential is the step from (H₂O)₁₂ to (H₂O)₁₃, by the means of about 16 searches of each. Without them, it's that of one molecule in the continuum, at 55.34 mol/L.", "protons": "With outer waters, the proton's chemical potential is calculated, as the step from (H₂O)₁₂ to H⁺(H₂O)₁₂. Without them it isn't calculated: its hydration free energy is −1112.5 kJ/mol, which Tissandier and colleagues derived from measurements (as given by Kelly, Cramer and Truhlar, J. Phys. Chem. B 111, 408).", "electrons": "The electron is at the standard hydrogen electrode, with H₂ gas at 1 bar calculated in the same method.", "properties": "Charges, spins and Wiberg's bond orders are of ωB97M-V's orbitals in SMD, in intrinsic atomic orbitals that are built on the free atoms' Hartree–Fock orbitals. The frontier levels are that calculation's too, where the lowest empty one is often a diffuse state, and the dipole is about the centre of mass.", "tests": "Of 464 species that were searched again with twice the starts, 13 came out over 14 kJ/mol lower with outer waters, which is 2.5 powers of ten in a constant, and 13 as much higher. The largest fall was 25 kJ/mol. Of 925 searches of outer waters on ions that had several, 1 ended over 25 kJ/mol above their middle one, or the lower of two. Such a stray is left out, but wouldn't be noticed in a complex with a ligand, which nearly always has only one. In 189 reactions with no outer waters, ωB97M-V/def2-QZVPPD was 2.9 kJ/mol from the main method on average (4.2% of their free energies' mean size). In 189 reactions with no outer waters, ωB97M-V by Psi4 was 0.9 kJ/mol from the main method on average (1.3% of their free energies' mean size).", "runs": "The runs below include those on rival forms, whose warnings needn't apply to the forms that are used."}, "results": [{"model": "with 12 outer waters", "equation": "[Fe(C₄H₄O₆)(H₂O)₄]⁺ + e⁻ ⇌ [Fe(C₄H₄O₆)(H₂O)₃] + H₂O", "known_error": "Against 76 potentials that were measured, or follow from measured constants, ωB97M-V's values with 12 outer waters were 0.20 V off on average (34% of their mean size), with a mean error of +0.12. The other methods' average misses were: PBE0-D3(BJ) 0.19, r²SCAN-D4 0.31, CCSD(T) 0.08 (on 12). Between like-charged cases that differ only in the ion or the ligand, the 104 changes were off by 35% of their measured mean size, and 96% of the 83 of 0.2 V or more had the right sign. Within one oxidation state, the 46 changes were off by 14% of their measured mean size, and 100% of the 35 of 0.2 V or more had the right sign. The check of ωB97M-V, whose marks were 0.3 V, 50% and 85%, was passed. For the 4 with this case's charges, the mean error was +0.19. For the 5 with this ion, the mean error was +0.23, with a standard deviation of 0.18. Too few have this ligand to give an error for those.", "scatter": "Independent searches of one solute's outer waters scatter by about 6 kJ/mol, which here is a standard deviation of about 0.08 in the value.", "standard potential against the hydrogen electrode, in V": {"ωB97M-V": 0.92, "PBE0-D3(BJ)": 0.85, "r²SCAN-D4": 0.21}, "agreement": "The 3 methods agree in sign, and span 0.71, or 77% of ωB97M-V's value. They share the structures and the model of the water, whose errors aren't in that spread."}, {"model": "with no outer waters", "equation": "[Fe(C₄H₄O₆)(H₂O)₄]⁺ + e⁻ ⇌ [Fe(C₄H₄O₆)(H₂O)₃] + H₂O", "known_error": "Against 76 potentials that were measured, or follow from measured constants, ωB97M-V's values with no outer waters were 0.47 V off on average (83% of their mean size), with a mean error of +0.43. The other methods' average misses were: PBE0-D3(BJ) 0.36, r²SCAN-D4 0.27, LC-ωPBE-D3(BJ) 0.44, CCSD(T) 0.29 (on 12). Between like-charged cases that differ only in the ion or the ligand, the 104 changes were off by 29% of their measured mean size, and 99% of the 83 of 0.2 V or more had the right sign. Within one oxidation state, the 46 changes were off by 18% of their measured mean size, and 100% of the 35 of 0.2 V or more had the right sign. The check of ωB97M-V, whose marks were 0.3 V, 50% and 85%, was missed. For the 4 with this case's charges, the mean error was +0.48. For the 5 with this ion, the mean error was +0.36, with a standard deviation of 0.45. Too few have this ligand to give an error for those.", "standard potential against the hydrogen electrode, in V": {"ωB97M-V": 1.19, "PBE0-D3(BJ)": 0.82, "r²SCAN-D4": 0.26, "LC-ωPBE-D3(BJ)": 1.17}, "agreement": "The 4 methods agree in sign, and span 0.93, or 78% of ωB97M-V's value. They share the structures and the model of the water, whose errors aren't in that spread.", "in_another_continuum": {"ωB97M-V in C-PCM": 1.25}}], "free_energy's_parts_kJ_per_mol, with H₂ as the reductant": {"ωB97M-V energy in a vacuum": 949.4, "ωB97M-V SMD solvation": 109.4, "the protons' cited hydration": -1112.5, "B3LYP-D4 nuclear motion, with spin and symmetry": -61.3, "total with no outer waters": -115.1, "ωB97M-V change to the model with outer waters": 26.4, "total with 12 outer waters": -88.6}, "species": [{"species": "[Fe(C₄H₄O₆)(H₂O)₄]⁺", "spin": "sextet", "spins_tried": ["sextet"], "ωB97M-V_⟨S²⟩": 8.757, "coordination_number": 6, "shape": "octahedral", "opposite_each_other": ["H₂O and H₂O", "H₂O and alcohol O of C₄H₄O₆", "H₂O and carboxyl O of C₄H₄O₆"], "bonds_to_the_centre": [{"donor": "alcohol O of C₄H₄O₆", "B3LYP-D4_lengths_Å": [1.853], "ωB97M-V_bond_orders": [0.62]}, {"donor": "carboxyl O of C₄H₄O₆", "B3LYP-D4_lengths_Å": [1.987], "ωB97M-V_bond_orders": [0.33]}, {"donor": "H₂O", "B3LYP-D4_lengths_Å": [2.097, 2.109, 2.119, 2.14], "ωB97M-V_bond_orders": [0.22, 0.2, 0.19, 0.17]}], "ωB97M-V_charges_e": {"Fe": 1.89, "C₄H₄O₆": -1.3, "H₂O, on average": 0.1}, "ωB97M-V_spin_on_the_centre": 4.29, "the_ligands'_movable_protons_are_on": {"carboxyl O": 1, "alcohol O": 1}, "most_positive_proton": {"on": "O", "ωB97M-V_charge_e": 0.445, "B3LYP-D4_bond_length_Å": 0.972}, "ωB97M-V_levels_eV": {"highest filled": -10.208, "lowest empty": -1.356}, "ωB97M-V_dipole_D": 20.61, "ωB97M-V_SMD_solvation_energy_kJ_per_mol": -419.2, "B3LYP-D4_zero_point_energy_kJ_per_mol": 504.3, "symmetry_number": 1, "searched": {"relaxations by the learned potential": 1056, "constitutions ranked by DFT": 128, "forms that DFT began to relax": 20}, "other_forms": [{"form": "[Fe(C₄H₄O₆)(H₂O)₄]⁺", "spin": "sextet", "shape": "octahedral", "donors": {"alcohol O of C₄H₄O₆": 1, "carboxyl O of C₄H₄O₆": 1, "H₂O": 4}, "the_ligands'_movable_protons_are_on": {"carboxyl O": 1, "alcohol O": 1}, "free_energy_above_it_with_no_outer_waters_kJ_per_mol": {"ωB97M-V": -0.4, "PBE0-D3(BJ)": -0.3, "r²SCAN-D4": -1.1, "LC-ωPBE-D3(BJ)": -0.8}}, {"form": "[Fe(C₄H₄O₆)(H₂O)₃]⁺", "spin": "sextet", "shape": "octahedral", "donors": {"carboxyl O of C₄H₄O₆": 2, "alcohol OH of C₄H₄O₆": 1, "H₂O": 3}, "the_ligands'_movable_protons_are_on": {"alcohol O, bound to the centre": 1, "alcohol O": 1}, "free_energy_above_it_with_no_outer_waters_kJ_per_mol": {"ωB97M-V": 6.9, "PBE0-D3(BJ)": 10.0, "r²SCAN-D4": 15.3, "LC-ωPBE-D3(BJ)": 5.1}}], "B3LYP-D4_harmonic_wavenumbers_cm⁻¹": "52 62 81 92 94 111 125 129 140 141 146 154 175 182 213 217 247 269 276 287 328 332 335 353 379 383 406 418 424 439 456 484 556 573 597 605 620 636 645 666 752 777 826 864 869 961 1050 1111 1171 1201 1261 1278 1307 1328 1361 1405 1431 1569 1572 1574 1576 1659 1746 3015 3053 3321 3381 3624 3734 3736 3740 3785 3812 3814 3816", "B3LYP-D4_atoms_Å": "Fe 0.000 0.000 0.000; O -4.804 0.025 -0.476; C -3.575 -0.455 -0.563; O -3.298 -1.545 -0.089; C -2.566 0.428 -1.319; O -1.295 -0.112 -1.321; C -2.553 1.888 -0.785; O -3.838 2.457 -0.951; C -2.101 1.994 0.679; O -1.044 1.344 1.026; O -2.756 2.707 1.443; H -2.954 0.482 -2.354; H -1.807 2.429 -1.393; O -0.793 -1.680 0.973; O 1.344 -1.370 -0.898; O 1.394 0.152 1.617; O 1.159 1.488 -0.944; H -4.814 0.975 -0.769; H -4.015 2.981 -0.144; H -1.725 -1.788 0.657; H -0.820 -1.645 1.943; H 1.403 -2.250 -0.489; H 2.258 -1.074 -1.048; H 1.039 0.504 2.451; H 1.879 -0.658 1.851; H 2.074 1.599 -0.633; H 1.203 1.449 -1.915", "its_clusters_with_outer_waters": [{"hydrogen_bonds_given_to_the_outer_waters": 8, "hydrogen_bonds_taken_from_them": 4, "ωB97M-V_charge_on_them_e": 0.47, "B3LYP-D4_bonds_to_the_centre_Å": {"alcohol O of C₄H₄O₆": [1.898], "carboxyl O of C₄H₄O₆": [2.026], "H₂O": [2.049, 2.081, 2.085, 2.141]}, "ωB97M-V_chemical_potential_less_that_with_no_outer_waters_kJ_per_mol": -44.7}], "the_first_cluster's_B3LYP-D4_atoms_Å": "Fe 0.000 0.000 0.000; O -4.732 1.061 -1.315; C -3.584 0.589 -0.891; O -3.566 -0.279 -0.025; C -2.291 1.163 -1.507; O -1.245 0.258 -1.408; C -1.877 2.530 -0.867; O -2.789 3.566 -1.147; C -1.649 2.407 0.642; O -0.827 1.521 1.051; O -2.276 3.175 1.394; H -2.501 1.375 -2.570; H -0.904 2.765 -1.328; O -1.291 -1.363 0.898; O 0.965 -1.574 -0.891; O 1.267 -0.206 1.714; O 1.417 1.300 -0.805; H -4.680 1.763 -2.048; H -3.150 3.868 -0.292; H -2.189 -1.043 0.626; H -1.275 -1.421 1.895; H 0.897 -2.477 -0.462; H 1.913 -1.450 -1.167; H 0.926 0.274 2.515; H 1.364 -1.146 2.013; H 2.298 1.215 -0.359; H 1.600 1.128 -1.776; O 3.663 0.605 0.522; H 3.034 0.295 1.205; H 4.347 1.157 0.972; O -4.613 2.957 -3.095; H -5.424 3.489 -3.097; H -3.973 3.447 -2.531; O 2.049 0.631 -3.307; H 2.651 -0.059 -2.964; H 1.233 0.148 -3.589; O -1.481 2.915 4.014; H -1.781 3.037 3.079; H -1.072 3.758 4.260; O -3.168 -2.252 5.189; H -2.957 -3.015 5.750; H -3.959 -2.524 4.697; O 5.630 2.144 1.655; H 6.117 1.690 2.361; H 5.305 2.959 2.070; O 1.196 -2.737 2.719; H 1.810 -3.034 3.407; H 0.355 -2.485 3.179; O 0.888 -3.940 0.302; H 0.964 -3.633 1.239; H 0.023 -4.374 0.244; O 0.232 0.822 3.997; H 0.809 0.892 4.772; H -0.358 1.623 4.015; O 3.517 -1.095 -1.602; H 3.768 -0.528 -0.833; H 4.145 -1.833 -1.617; O -0.385 -0.535 -3.855; H -0.367 -1.503 -3.895; H -0.737 -0.322 -2.955; O -1.074 -1.556 3.550; H -0.713 -0.692 3.857; H -1.826 -1.798 4.141"}, {"species": "[Fe(C₄H₄O₆)(H₂O)₃]", "spin": "quintet", "spins_tried": ["quintet"], "ωB97M-V_⟨S²⟩": 6.006, "coordination_number": 6, "shape": "octahedral", "opposite_each_other": ["H₂O and alcohol OH of C₄H₄O₆", "H₂O and carboxyl O of C₄H₄O₆", "H₂O and carboxyl O of C₄H₄O₆"], "bonds_to_the_centre": [{"donor": "carboxyl O of C₄H₄O₆", "B3LYP-D4_lengths_Å": [2.065, 2.122], "ωB97M-V_bond_orders": [0.21, 0.18]}, {"donor": "alcohol OH of C₄H₄O₆", "B3LYP-D4_lengths_Å": [2.191], "ωB97M-V_bond_orders": [0.13]}, {"donor": "H₂O", "B3LYP-D4_lengths_Å": [2.166, 2.168, 2.169], "ωB97M-V_bond_orders": [0.15, 0.15, 0.15]}], "ωB97M-V_charges_e": {"Fe": 1.42, "C₄H₄O₆": -1.68, "H₂O, on average": 0.09}, "ωB97M-V_spin_on_the_centre": 3.78, "the_ligands'_movable_protons_are_on": {"alcohol O, bound to the centre": 1, "alcohol O": 1}, "most_positive_proton": {"on": "O", "ωB97M-V_charge_e": 0.434, "B3LYP-D4_bond_length_Å": 0.971}, "ωB97M-V_levels_eV": {"highest filled": -8.512, "lowest empty": 0.556}, "ωB97M-V_dipole_D": 23.54, "ωB97M-V_SMD_solvation_energy_kJ_per_mol": -279.0, "B3LYP-D4_zero_point_energy_kJ_per_mol": 431.4, "symmetry_number": 1, "searched": {"relaxations by the learned potential": 792, "constitutions ranked by DFT": 88, "forms that DFT began to relax": 11}, "other_forms": [{"form": "[Fe(C₄H₄O₆)(H₂O)₅]", "spin": "quintet", "shape": "octahedral", "donors": {"carboxyl O of C₄H₄O₆": 1, "H₂O": 5}, "the_ligands'_movable_protons_are_on": {"alcohol O": 2}, "free_energy_above_it_with_no_outer_waters_kJ_per_mol": {"ωB97M-V": 8.1, "PBE0-D3(BJ)": 5.6, "r²SCAN-D4": 0.8, "LC-ωPBE-D3(BJ)": 15.7}}, {"form": "[Fe(C₄H₄O₆)(H₂O)₄]", "spin": "quintet", "shape": "octahedral", "donors": {"carboxyl O of C₄H₄O₆": 2, "H₂O": 4}, "the_ligands'_movable_protons_are_on": {"alcohol O": 2}, "free_energy_above_it_with_no_outer_waters_kJ_per_mol": {"ωB97M-V": 9.3, "PBE0-D3(BJ)": 9.6, "r²SCAN-D4": 3.2, "LC-ωPBE-D3(BJ)": 16.3}}], "B3LYP-D4_harmonic_wavenumbers_cm⁻¹": "46 57 68 77 90 98 106 110 116 117 130 138 169 187 204 237 272 284 297 306 314 341 352 358 381 390 394 436 448 509 518 527 552 554 644 720 767 860 872 962 1042 1072 1130 1195 1210 1311 1324 1345 1358 1445 1446 1574 1579 1581 1625 1643 2998 3103 3627 3750 3752 3755 3756 3827 3830 3832", "B3LYP-D4_atoms_Å": "Fe 0.000 0.000 0.000; O 1.909 -0.531 0.759; C 1.902 -1.369 1.724; O 2.892 -1.696 2.399; C 0.533 -1.974 2.092; O -0.266 -1.977 0.906; C -0.181 -1.178 3.214; O 0.410 -1.469 4.458; C -0.240 0.349 2.988; O -0.567 0.773 1.829; O -0.001 1.072 3.969; H 0.679 -3.002 2.452; H -1.235 -1.521 3.203; O 0.525 1.959 -0.770; O -1.959 0.279 -0.881; O 0.592 -0.919 -1.873; H -1.150 -2.333 1.092; H 0.488 -0.611 4.918; H 1.443 2.239 -0.623; H 0.350 2.130 -1.709; H -2.717 -0.097 -0.405; H -2.216 1.190 -1.096; H 1.175 -1.691 -1.779; H -0.135 -1.209 -2.447", "forms_compared_with_outer_waters": {"about": "Each is from its own search, and as DFT left it. Their free energies are by ωB97M-V and the learned potential's vibrations, and are unsure by about 10 kJ/mol. ", "forms": [{"form": "[Fe(C₄H₄O₆)(H₂O)₃]", "spin": "quintet", "shape": "octahedral", "donors": {"carboxyl O of C₄H₄O₆": 2, "alcohol OH of C₄H₄O₆": 1, "H₂O": 3}, "the_ligands'_movable_protons_are_on": {"alcohol O, bound to the centre": 1, "alcohol O": 1}, "free_energy_kJ_per_mol": 0}, {"form": "[Fe(C₄H₄O₆)(H₂O)₅]", "spin": "quintet", "shape": "octahedral", "donors": {"carboxyl O of C₄H₄O₆": 1, "H₂O": 5}, "the_ligands'_movable_protons_are_on": {"alcohol O": 2}, "free_energy_kJ_per_mol": 8}]}, "its_clusters_with_outer_waters": [{"hydrogen_bonds_given_to_the_outer_waters": 7, "hydrogen_bonds_taken_from_them": 5, "ωB97M-V_charge_on_them_e": 0.18, "B3LYP-D4_bonds_to_the_centre_Å": {"carboxyl O of C₄H₄O₆": [2.133, 2.175], "alcohol OH of C₄H₄O₆": [2.186], "H₂O": [2.115, 2.13, 2.139]}, "ωB97M-V_chemical_potential_less_that_with_no_outer_waters_kJ_per_mol": -34.4}], "the_first_cluster's_B3LYP-D4_atoms_Å": "Fe 0.000 0.000 0.000; O 1.981 -0.457 0.772; C 2.035 -1.160 1.830; O 3.090 -1.517 2.398; C 0.684 -1.534 2.452; O -0.251 -1.667 1.392; C 0.212 -0.459 3.466; O 0.985 -0.538 4.641; C 0.208 0.983 2.920; O -0.284 1.177 1.756; O 0.647 1.874 3.666; H 0.787 -2.482 3.000; H -0.846 -0.697 3.688; O 0.603 1.714 -1.111; O -2.023 0.230 -0.571; O 0.261 -1.296 -1.682; H -1.163 -1.887 1.743; H 1.188 0.386 4.885; H 1.541 1.829 -1.409; H 0.027 2.009 -1.854; H -2.677 -0.505 -0.542; H -2.489 1.088 -0.694; H 1.186 -1.588 -1.914; H -0.124 -0.896 -2.510; O 3.195 2.078 -1.879; H 3.293 2.057 -2.843; H 3.658 1.267 -1.554; O -2.727 -2.198 2.176; H -2.838 -3.093 2.530; H -3.152 -2.215 1.284; O -3.491 -2.064 -0.429; H -2.809 -2.658 -0.845; H -4.336 -2.260 -0.860; O -2.904 2.783 -0.928; H -3.811 3.118 -0.863; H -2.396 3.173 -0.164; O -1.410 -3.473 -1.410; H -0.757 -2.735 -1.481; H -1.065 -4.045 -0.708; O 5.611 -1.047 1.364; H 4.719 -1.227 1.751; H 6.053 -1.909 1.343; O -1.386 3.587 1.143; H -0.922 2.745 1.387; H -0.680 4.194 0.874; O 3.200 -3.268 4.524; H 3.752 -3.992 4.193; H 3.127 -2.644 3.763; O 4.091 -0.270 -0.839; H 4.848 -0.514 -0.262; H 3.323 -0.301 -0.208; O 2.744 -2.136 -2.298; H 3.356 -1.499 -1.850; H 2.934 -2.052 -3.245; O -1.238 2.411 -3.032; H -1.127 3.182 -3.608; H -1.939 2.648 -2.376; O -0.814 -0.175 -3.874; H -1.048 0.751 -3.624; H -1.657 -0.597 -4.099"}], "run_times": ["a search by a learned potential (OrbMol-v2, with a cheap continuum), with single points by B3LYP-D4 in C-PCM water in PySCF, 2 runs (30 to 33 atoms): 1,247 to 2,209 s each on 16 vCPUs (AMD EPYC).", "relaxation of the likeliest forms by B3LYP-D4 in C-PCM water, in PySCF, 5 runs (24 to 30 atoms): 874 to 2,982 s each on 16 vCPUs (AMD EPYC, Intel Xeon).", "a search by a learned potential (OrbMol-v2, with a cheap continuum), with single points and forces by B3LYP-D4 in C-PCM water in PySCF, 4 runs (30 atoms): 1,164 to 2,165 s each on 16 vCPUs (AMD EPYC, Intel Xeon).", "a search by a learned potential (OrbMol-v2, with a cheap continuum and a closed-shell stand-in for the centre), with single points and forces by B3LYP-D4 in C-PCM water in PySCF (30 atoms): 1,776 s on 16 vCPUs (AMD EPYC).", "a search by a learned potential (OrbMol-v2, with a cheap continuum), with single points by B3LYP-D4 in C-PCM water in PySCF (3 atoms): 18 s on 8 vCPUs (AMD EPYC).", "relaxation of the likeliest forms by B3LYP-D4 in C-PCM water, in PySCF (3 atoms): 17 s on 4 vCPUs (AMD EPYC).", "vibrations by B3LYP-D4 in C-PCM water, in PySCF, 2 runs (2 to 3 atoms): 5 to 7 s each on 4 vCPUs (AMD EPYC).", "def2-TZVPD single points in PySCF, in four functionals in SMD water, and in ωB97M-V also in C-PCM and a vacuum, 2 runs (2 to 3 atoms): 5 to 11 s each on 4 vCPUs (AMD EPYC).", "def2-TZVPD single points in PySCF, in four functionals in SMD water, and in ωB97M-V also in C-PCM and a vacuum, 14 runs (24 to 30 atoms): 786 to 2,003 s each on 8 vCPUs (AMD EPYC, Intel Xeon).", "vibrations by B3LYP-D4 in C-PCM water, in PySCF, 4 runs (27 to 30 atoms): 857 to 1,465 s each on 32 vCPUs (AMD EPYC, Intel Xeon).", "vibrations by B3LYP-D4 in C-PCM water, in PySCF, 2 runs (24 atoms): 1,250 to 1,571 s each on 16 vCPUs (AMD EPYC).", "a search of outer waters by a learned potential (OrbMol-v2, with a cheap continuum), 4 runs (60 to 66 atoms): 796 to 1,444 s each on 32 vCPUs (AMD EPYC, Intel Xeon).", "relaxation with outer waters by B3LYP-D4 in C-PCM water, in PySCF, 4 runs (60 to 66 atoms): 1,678 to 3,004 s each on 32 vCPUs (AMD EPYC, Intel Xeon).", "def2-TZVPD single points in PySCF, in three functionals in SMD water, 4 runs (60 to 66 atoms): 1,423 to 2,077 s each on 32 vCPUs (AMD EPYC).", "vibrations with outer waters by B3LYP-D4 in C-PCM water, in PySCF, 11 runs (60 to 63 atoms): 2,288 to 3,652 s each on 32 vCPUs (AMD EPYC, Intel Xeon).", "relaxation by B3LYP-D4 in C-PCM water, in PySCF (2 atoms): 17 s on 4 vCPUs (AMD EPYC)."]}